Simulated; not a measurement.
{"guest": "Sc", "face": "Co(0001)", "about": "Sc in place of Co, from the face inwards. That bears on whether it gathers at the face of a growing film of Co, or is buried in it.", "method": "Plane-wave PAW DFT in VASP 6.6.1, with its usual datasets at 450 eV. rev-vdW-DF2 made the structures, from the proposals of the learned potential PET-MAD. RPBE, BEEF-vdW and r²SCAN+rVV10 are single points on those, with all lengths scaled to each one's own lattice. The face is an ideal one, in a small cell with no other defect, and energies are electronic unless they say otherwise. The slab is Co54, 10.0 Å thick with its lowest 18 atoms held, in a cell of 0.48 nm² by 23.5 Å. Its k-mesh is 3×3 for structures and 5×5 for energies, which are extrapolated from a Gaussian smearing of 0.2 eV, and have a dipole correction. The slab is a ferromagnet in every run, and rev-vdW-DF2's nonlocal term has its form for spin. Against rev-vdW-DF2's, lengths are +1.7% in RPBE, +1.2% in BEEF-vdW, -0.2% in r²SCAN+rVV10. The guest is counted from solid Sc, and the atom that it replaces from ferromagnetic solid Co.", "search": "One Co atom was replaced in each of 3 of its planes. At each site, PET-MAD relaxed 32 starts up to 1.5 Å off the site, and DFT the lowest one or two that stayed within 2.4 Å of it and left the other atoms on theirs. Any structure in which whole planes of the film had slid was set aside, even if lower, since these values are for the unfaulted film. The guest may be lower between the atoms, on top of the face, or where a neighbour has filled the site, none of which is sought here, and nor is any barrier.", "known_errors": ["Our check against measurements, mostly quoted ones, had only lone atoms in pure metals, with no halogen and only two on a lattice site. It added the interstitials' zero-point energies. For the deepest H's energy against the enthalpy of solution in the bulk, in 14 cases (H), rev-vdW-DF2 was off by a mean 0.11 eV (24% of their mean size), and by 21% in the changes between them, which met our mark. The first figure is 42% in RPBE, 52% in BEEF-vdW and 23% in r²SCAN+rVV10. For the face's state against the deepest, beside the enthalpy of segregation, in 15 cases (C, S, Si and H), rev-vdW-DF2 was off by a mean 0.29 eV (23% of their mean size), and by 56% in the changes between them, which missed our mark. The first figure is 25% in RPBE, 25% in BEEF-vdW and 30% in r²SCAN+rVV10. Those on a lattice site were off by 0.70 eV (50%) and 0.75 eV (79%), against measurements that we had marked beforehand as weak.", "In random samples, the differences between a case's states and tops moved by a mean 0.01 eV (1% of their mean size) and at most 0.10 eV, in 174 cases, with two more k-points each way in rev-vdW-DF2. Lone atoms' formation energies then moved by a mean 0.01 eV (1% of their mean size) and at most 0.14 eV, in 171 cases. The Bader charges' grid wasn't tested.", "Our DFT code, a second code with its own datasets, differed on the energies between states and tops by a mean 0.02 eV (1% of their mean size) and at most 0.14 eV, in 122 cases, and in r²SCAN+rVV10 by a mean 0.02 eV (1% of their mean size) and at most 0.15 eV, in 122 cases. It didn't repeat the formation energies.", "On lattice sites, a larger slab moved those differences in rev-vdW-DF2 by a mean 0.11 eV (13% of their mean size) and at most 0.53 eV, in 18 cases, and the formation energies by a mean 0.09 eV (5% of their mean size) and at most 0.59 eV, in 20 cases.", "Between the atoms, a larger slab moved those differences in rev-vdW-DF2 by a mean 0.08 eV (4% of their mean size) and at most 0.37 eV, in 9 cases, and the formation energies by a mean 0.05 eV (4% of their mean size) and at most 0.20 eV, in 9 cases.", "With three times the starts, on the same potential, 1 of 119 states and 1 of 15 tops were new or over 0.05 eV lower."], "sites": [{"site_under_the_outermost_atoms_Å": 0.0, "the_guest_lies": "in the site", "formation_energy_eV": {"rev-vdW-DF2": -1.23, "RPBE": -0.91, "BEEF-vdW": -1.01, "r²SCAN+rVV10": -0.88, "range": "0.35 eV, 35% of their mean size", "signs": "agree"}, "energy_over_that_at_4.0_Å_eV": {"rev-vdW-DF2": -1.33, "RPBE": -1.15, "BEEF-vdW": -1.14, "r²SCAN+rVV10": -1.42, "range": "0.28 eV, 22% of their mean size", "signs": "agree"}, "in_rev-vdW-DF2": {"move_off_the_site_Å": 0.73, "height_over_the_clean_face's_outermost_atoms_Å": 0.73, "nearest_neighbours_Å": {"Co": [2.63, 2.63, 2.63, 2.63, 2.63, 2.63, 3.0, 3.0, 3.0]}, "bader_charge_e": 1.3, "largest_move_of_a_film_atom_Å": 0.06, "change_of_the_cell's_moment_μB": -3.5, "it_and_its_neighbours_Å": "Sc 0.00 0.00 0.73; Co 2.52 0.00 -0.03; Co 1.26 -2.18 -0.03; Co 1.26 2.18 -0.03; Co -1.26 2.18 -0.03; Co -2.52 0.00 -0.03; Co -1.26 -2.18 -0.03; Co 1.22 0.70 -1.92; Co 0.00 -1.41 -1.92; Co -1.22 0.70 -1.92"}}, {"site_under_the_outermost_atoms_Å": 1.9, "the_guest_lies": "in the site", "formation_energy_eV": {"rev-vdW-DF2": 0.04, "RPBE": 0.19, "BEEF-vdW": 0.06, "r²SCAN+rVV10": 0.48, "range": "0.44 eV, 229% of their mean size", "signs": "agree"}, "energy_over_that_at_4.0_Å_eV": {"rev-vdW-DF2": -0.06, "RPBE": -0.05, "BEEF-vdW": -0.06, "r²SCAN+rVV10": -0.07, "range": "0.02 eV, of values near zero", "signs": "agree"}, "in_rev-vdW-DF2": {"move_off_the_site_Å": 0.08, "height_over_the_clean_face's_outermost_atoms_Å": -1.86, "nearest_neighbours_Å": {"Co": [2.53, 2.53, 2.53, 2.53, 2.53, 2.53, 2.54, 2.54, 2.54, 2.61, 2.61, 2.61]}, "bader_charge_e": 1.27, "largest_move_of_a_film_atom_Å": 0.21, "change_of_the_cell's_moment_μB": -3.7, "it_and_its_neighbours_Å": "Sc 0.00 0.00 -1.86; Co 1.28 -2.19 -1.91; Co -1.28 -2.19 -1.91; Co 2.53 -0.01 -1.91; Co 1.26 2.20 -1.91; Co -2.53 -0.01 -1.91; Co -1.26 2.20 -1.91; Co 1.29 -0.74 0.20; Co 0.00 1.48 0.20; Co -1.29 -0.74 0.20; Co 0.00 1.46 -4.02; Co 1.26 -0.73 -4.02; Co -1.26 -0.73 -4.02"}}, {"site_under_the_outermost_atoms_Å": 4.0, "the_guest_lies": "in the site", "formation_energy_eV": {"rev-vdW-DF2": 0.1, "RPBE": 0.24, "BEEF-vdW": 0.13, "r²SCAN+rVV10": 0.55, "range": "0.45 eV, 176% of their mean size", "signs": "agree"}, "in_rev-vdW-DF2": {"move_off_the_site_Å": 0.05, "height_over_the_clean_face's_outermost_atoms_Å": -3.92, "nearest_neighbours_Å": {"Co": [2.54, 2.54, 2.54, 2.54, 2.54, 2.54, 2.56, 2.56, 2.56, 2.58, 2.58, 2.58]}, "bader_charge_e": 1.26, "largest_move_of_a_film_atom_Å": 0.16, "change_of_the_cell's_moment_μB": -3.6, "it_and_its_neighbours_Å": "Sc 0.00 0.00 -3.92; Co 1.26 -2.20 -3.92; Co -1.26 -2.20 -3.92; Co 2.54 0.01 -3.92; Co -2.54 0.01 -3.92; Co -1.28 2.19 -3.92; Co 1.28 2.19 -3.92; Co -1.27 0.73 -6.01; Co 0.00 -1.47 -6.01; Co 1.27 0.73 -6.01; Co 0.00 -1.47 -1.79; Co 1.27 0.73 -1.79; Co -1.27 0.73 -1.79"}}], "run_times": ["rev-vdW-DF2 single points on a crystal at several volumes in VASP, 2 runs (2 atoms): 432 to 442 s each on 16 vCPUs (AMD EPYC).", "RPBE single points on a crystal at several volumes in VASP, 2 runs (2 atoms): 56 to 76 s each on 16 vCPUs (AMD EPYC).", "BEEF-vdW single points on a crystal at several volumes in VASP, 2 runs (2 atoms): 399 to 589 s each on 16 vCPUs (AMD EPYC).", "r²SCAN+rVV10 single points on a crystal at several volumes in VASP, 2 runs (2 atoms): 214 to 231 s each on 16 vCPUs (AMD EPYC).", "a search with the learned potential PET-MAD, 4 runs (54 atoms): 45 to 58 s each on 16 vCPUs (AMD EPYC, Intel Xeon).", "rev-vdW-DF2 relaxation of a slab in VASP, with the learned potential PET-MAD choosing the steps, 5 runs (54 atoms): 1,982 to 4,229 s each on 16 vCPUs (AMD EPYC, Intel Xeon).", "rev-vdW-DF2 single point on a slab in VASP, with Bader's charges by critic2, 4 runs (54 atoms): 1,948 to 2,626 s each on 16 vCPUs (AMD EPYC, Intel Xeon).", "RPBE, BEEF-vdW and r²SCAN+rVV10 single points on a slab in VASP, 4 runs (54 atoms): 5,782 to 8,424 s each on 16 vCPUs (AMD EPYC, Intel Xeon)."]}